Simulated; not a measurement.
{"formula": "Ta6W5Ir", "space_group": "Immm", "property": "electric field gradients and quadrupole couplings", "method": {"name": "r²SCAN", "program": "dft", "known_error": "These runs use's own PAW data, which differ from the ground state's."}, "notes": ["The gradients are for atoms at rest. Vzz is the tensor's principal value of largest size. A coupling is the size of eQVzz/h, for the isotope's tabulated quadrupole moment Q (Stone, IAEA, INDC(NDS)-0833, 2021). A site's number counts its element's sites in the structure's order.", "Spin–orbit coupling is left out, which can move the gradients at and beside Ta, W and Ir. In our tests it moved some heavy elements' by next to nothing, and Bi's in Bi₂Se₃ by over half.", "We haven't compared a gradient at W1 and W3 with measurement, so the known error doesn't cover it."], "caution": "Some of these results are doubtful; see the notes after them.", "structure": {"cell": {"a": 4.555, "b": 6.431, "c": 13.642}, "sites": [["Ta", "4g", 0, 0.2482, 0], ["Ta", "8l", 0, 0.251, 0.3329], ["W", "2b", 0, 0.5, 0.5], ["W", "4i", 0, 0, 0.1664], ["W", "4j", 0.5, 0, 0.3343], ["Ir", "2c", 0.5, 0.5, 0]], "relaxed_in": "r²SCAN", "starting_structure": "a calculated one from the Alexandria database"}, "values": {"sites": {"Ta1": {"Vzz_1e21_V_per_m2": 2.58, "asymmetry": 0.36, "isotope": "181Ta", "quadrupole_coupling_size_MHz": 198, "highest_NQR_line_MHz": 41.8}, "Ta2": {"Vzz_1e21_V_per_m2": 2.23, "asymmetry": 0.25, "isotope": "181Ta", "quadrupole_coupling_size_MHz": 171, "highest_NQR_line_MHz": 36.4}, "W1": {"Vzz_1e21_V_per_m2": 24.6, "asymmetry": 0.15}, "W2": {"Vzz_1e21_V_per_m2": null}, "W3": {"Vzz_1e21_V_per_m2": -12.7, "asymmetry": 0.02}, "Ir": {"Vzz_1e21_V_per_m2": 3.08, "asymmetry": 0.08, "Vzz_axis": "along b", "isotope": "191Ir", "quadrupole_coupling_size_MHz": 60.7, "highest_NQR_line_MHz": 30.4}}}, "ground_state": {"method": "r²SCAN", "program": "dft", "energy_above_hull_meV_per_atom": 18, "magnetic_order": "none"}, "notes_on_the_results": {"notes": ["In 10²¹ V/m², Vzz comes out as +0.23 (asymmetry 0.34) at W2. That isn't given as a value, since it changes much with the k-points.", "By Löwdin's projections in the DFT code, Ir's d orbitals hold 7.81 electrons, and dxy + dx²−y² − (dxz + dyz)/2 − dz² is +0.01, with z along the axis of Vzz. These counts move charge from anions to cations, so they compare only between sites with like neighbours, and to about 0.03 electron. A positive imbalance makes Vzz more positive, but uneven p orbitals, which aren't counted, often outweigh it.", "The gradient at Ir is less sure than the known error says.", "At Ta1, Ta2, W1 and W3, a coarser mesh of k-points may change the gradient by up to a quarter, or by 0.04 × 10²¹ V/m² where it is small."]}, "run_times": {"this_property": ["r²SCAN single point with electric field gradients (12 atoms, 960 k-points): 56 s on 4 vCPUs (Intel Xeon).", "r²SCAN single point with electric field gradients on a coarser k-mesh as a check (12 atoms, 480 k-points): 1.7 min on 4 vCPUs (Intel Xeon).", "r²SCAN single point (12 atoms, 480 k-points): 15 s on 16 vCPUs (AMD EPYC).", "Together these used 15 vCPU-minutes."]}}